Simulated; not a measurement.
{"film": "amorphous In₂O₃", "guest": "K", "charge": "+1", "method": "Plane-wave PAW DFT in our DFT code, at Γ, in fixed periodic cells with one added atom of the guest. Many starts were proposed by a learned potential, and r²SCAN found every structure here, with a cutoff of 330 eV, coarse grids and a held total spin. Energies are single points at those structures, with a free spin and the program's search for lower electronic states, in r²SCAN, r²SCAN+rVV10 and PBEsol at 570 eV, and in HSE06 and DD-PBE0 at 510 eV. (The cutoffs are smooth, and the program's warnings quote their upper ends, 10% higher.) Another method may prefer another site, spin or path than r²SCAN's. DD-PBE0 is PBE0 with 1/ε∞ of exact exchange, here 0.23. A full shell with a wide gap was tested for a magnetic state only in r²SCAN. There is no spin–orbit coupling, and no thermal or zero-point term. A cell's highest filled and lowest empty Kohn–Sham levels are given where they lie at the guest, shifted for its images, which can put them outside the gap.", "cells": "The film is modelled by 6 periodic cells, with no surface, which were chosen from 8 for a low energy and a wide gap. First the learned potential PET-MAD-S 1.6 quenched them from the melt at a median rate of about 60 K/ps, with springs to keep hot anions from pairing. r²SCAN, in an earlier build of our DFT code, then aged each by keeping whichever of over 100 local disturbances lowered it, and r²SCAN+rVV10 relaxed it to zero stress. This record uses 2 of them.", "check_against_measurements": "This film and charge haven't been checked. In the method's main check, which it missed, singly charged ions' barriers in SiO₂ and As₂Se₃ were about a quarter too low. Six looser comparisons were from 56% too low to 31% too high, and four disputed or doubtful measurements were missed by factors of 2 to 9.", "known_errors": "Cells' barriers scatter by a median 21% of their mean. A missed chain leaves a barrier too high, and a missed site too low. Searched twice as hard from another seed, 11 barriers under 2.8 eV moved by a mean of 7% (37% at worst). Higher ones are usually too high: 11 moved by a mean of 12% (39% at worst), mostly downwards. The RPA, at r²SCAN's structures, differed from 113 full shells' barriers by a mean of 4%, and VASP's r²SCAN from 14 barriers by 1%. In cells four times as large, 9 barriers at charge +1 moved by a mean of 1.4%, and 3 other saddles weren't found again. Real films have rarer and deeper traps, and other defects, than a few small cells do.", "film_alone": {"atoms_in_a_cell": {"In": 42, "O": 63}, "density_g_per_cm3": 7.13, "r²SCAN_permittivity_at_Γ_as_a_median_of_three_cells": {"static": 15.25, "optical": 4.4}, "gap_at_Γ_eV": {"r²SCAN": 1.14, "r²SCAN+rVV10": 1.1, "PBEsol": 0.56, "HSE06": 2.1, "DD-PBE0": 2.64}}, "definitions": "A cell's barrier is the highest top on the lowest chain of hops found that takes the guest from its lowest site to a site at least 10 Å away, and counts from the lowest site. The search, in r²SCAN, pulled the guest from the low sites in many directions, ran elastic bands between some of them, converged the saddles that mattered, and relaxed to both sides of each. The other methods were run only at the first site and r²SCAN's one or two highest tops, so they can miss their own highest. It's that atom's own barrier, with no field and no other defect. The charge is the whole cell's, and the barrier has no correction for its images. The film's strain energy is that of its atoms as they stand, with the guest taken away, over the untouched film. Its lasting change compares the last site with the first, each emptied and relaxed. Two of the film's atoms count as bonded up to 0.33 Å over their covalent radii's sum, unless both are Si, Ge, B or P and they share two or more N, O or C neighbours. A bond is listed as broken or made only if their distance also changes by over 0.5 Å, and a metal's contacts with metals, Si or Ge aren't listed.", "this_charge's_mean_energy_over_the_stablest_at_mid-gap_eV": {"r²SCAN": 0.0, "HSE06": 0.0}, "mean_barrier_eV": {"r²SCAN": 3.07, "r²SCAN+rVV10": 3.09, "PBEsol": 2.87, "HSE06": 2.95, "DD-PBE0": 2.96}, "methods_spread_percent_of_r²SCAN's": 7, "methods_agree_on_the_cells'_order": true, "rates": {"about": "log₁₀ of the rate a second of such a move, from each method's mean barrier, with an assumed prefactor of 10¹³ a second, no field, and the film and the charge unchanged. An error of 0.2 eV is 1.5 powers of ten at 400 °C.", "100 °C": {"r²SCAN": -28.5, "r²SCAN+rVV10": -28.7, "PBEsol": -25.8, "HSE06": -26.8, "DD-PBE0": -27.0, "r²SCAN's_slowest_and_fastest_cells": [-34.9, -22.1]}, "400 °C": {"r²SCAN": -10.0, "r²SCAN+rVV10": -10.1, "PBEsol": -8.5, "HSE06": -9.1, "DD-PBE0": -9.2, "r²SCAN's_slowest_and_fastest_cells": [-13.6, -6.5]}}, "by_cell": {"cell 1": {"search": "3 paths that a learned potential proposed, 212 pulls and 10 bands met 90 sites and 23 converged saddles, in 7,451 force calls, of which the last 3,797 gained little or nothing.", "barrier_eV": {"r²SCAN": 2.6, "r²SCAN+rVV10": 2.62, "PBEsol": 2.41, "HSE06": 2.38, "DD-PBE0": 2.41}, "r²SCAN": {"lowest_site": {"film's_bonds_changed": {"broken": {"In–O": 1}}, "neighbours_Å": "O 2.42, O 2.43, O 2.46, O 2.63, O 2.68, In 2.73, O 2.82, O 2.94, In 2.97", "guest's_Bader_charge_e": 0.77, "cell's_moment_μB": 0, "film's_strain_energy_eV": 1.29, "atoms_within_3.6_Å_of_the_guest_xyz": "O 1.42 1.22 1.53; O 1.58 -1.84 0.22; O -2.21 -0.45 0.99; O 0.53 2.13 -1.44; O 0.79 -0.53 -2.50; In -0.83 0.82 -2.47; O -1.41 2.20 1.06; O 0.17 -1.29 2.64; In -0.06 -2.75 1.05; In -1.09 0.45 2.73; In 2.22 2.15 -0.10; O -1.83 -1.09 -2.45; In 2.56 -1.33 -1.59; O -2.39 1.88 -1.60; O 3.43 0.44 -0.74; In -3.31 1.31 0.46"}, "highest_top": {"distance_from_the_lowest_site_Å": 4.5, "film's_bonds_changed_since_then": {"broken": {"In–O": 8}, "made": {"In–O": 8}}, "neighbours_Å": "O 2.30, O 2.34, O 2.36, O 2.38, In 2.67, In 2.72, In 2.72, O 2.75, O 2.87, O 3.12", "guest's_Bader_charge_e": 0.75, "cell's_moment_μB": 0, "film's_strain_energy_eV": 2.81, "atoms_within_3.6_Å_of_the_guest_xyz": "O 1.79 1.39 -0.38; O -0.90 1.29 1.73; O -1.67 -1.55 -0.62; O 1.46 -1.77 -0.63; In 0.09 -1.50 -2.21; In -2.30 -0.41 1.39; In 0.30 2.62 0.66; O -0.97 0.30 -2.55; O -0.56 -1.71 2.23; O -1.12 2.75 -0.94; In 3.01 0.25 0.91; In 0.74 -3.07 0.94; O -3.40 0.81 -0.05; In -2.86 -0.15 -2.02; O 1.44 -0.28 -3.28"}, "hops": [{"top_eV": 2.36, "neighbours_at_the_top_Å": "O 2.23, O 2.29, O 2.38, O 2.49, O 2.69, In 2.69, O 2.96", "next_site_eV": 2.06, "neighbours_there_Å": "O 2.29, O 2.37, O 2.40, O 2.51, O 2.60, In 2.66, O 2.66, In 2.71, In 2.95", "guest_moves_Å": 3.1, "film's_largest_move_Å": 1.2, "lesser_sites_passed": 1}, {"top_eV": 2.6, "neighbours_at_the_top_Å": "O 2.30, O 2.34, O 2.36, O 2.38, In 2.67, In 2.72, In 2.72, O 2.75, O 2.87, O 3.12", "next_site_eV": 0.92, "neighbours_there_Å": "O 2.39, O 2.49, O 2.60, O 2.65, O 2.69, O 2.88, In 2.95, O 3.11, O 3.13", "guest_moves_Å": 3.2, "film's_largest_move_Å": 1.5, "lesser_sites_passed": 2}, {"top_eV": 2.53, "neighbours_at_the_top_Å": "O 2.37, O 2.38, O 2.47, O 2.48, O 2.55, In 2.66, In 2.76, O 3.11", "next_site_eV": 0.78, "neighbours_there_Å": "O 2.44, O 2.46, O 2.58, O 2.65, O 2.70, O 2.83, In 2.84, In 2.90, In 2.98, O 3.08, O 3.11, O 3.26", "guest_moves_Å": 3.1, "film's_largest_move_Å": 2.6, "lesser_sites_passed": 7}, {"top_eV": 2.23, "neighbours_at_the_top_Å": "O 2.28, O 2.32, O 2.37, O 2.48, O 2.54, O 2.54, In 2.72, In 2.79, In 2.82, In 2.84, O 2.92, In 2.93", "next_site_eV": 0.75, "neighbours_there_Å": "O 2.35, O 2.48, O 2.59, O 2.65, In 2.73, O 2.85, In 2.88, O 3.06, O 3.15, O 3.21, O 3.21", "guest_moves_Å": 3.6, "film's_largest_move_Å": 1.6, "lesser_sites_passed": 2}], "film's_bonds_changed_at_the_end": {"broken": {"In–O": 1}, "made": {"In–O": 3}}, "lasting_change_in_the_film_eV": 0.16}}, "cell 2": {"search": "9 paths that a learned potential proposed, 348 pulls and 18 bands met 180 sites and 38 converged saddles, in 17,772 force calls, of which the last 5,175 gained little or nothing.", "barrier_eV": {"r²SCAN": 3.55, "r²SCAN+rVV10": 3.55, "PBEsol": 3.33, "HSE06": 3.51, "DD-PBE0": 3.51}, "r²SCAN": {"lowest_site": {"film's_bonds_changed": {"broken": {"In–O": 10}, "made": {"In–O": 12}}, "neighbours_Å": "O 2.48, O 2.55, O 2.57, O 2.69, O 2.89, O 2.93, In 3.03, O 3.24", "guest's_Bader_charge_e": 0.82, "cell's_moment_μB": 0, "film's_strain_energy_eV": 1.91, "atoms_within_3.6_Å_of_the_guest_xyz": "O -0.91 -2.30 0.18; O -0.47 1.54 -1.98; O -1.64 1.79 0.84; O -0.79 -0.19 2.56; O 2.54 0.37 1.32; O 2.44 0.46 -1.56; In 2.27 1.99 -0.25; O -0.94 -1.33 -2.80; In 0.75 -3.12 -0.72; O 1.11 2.88 1.29; In 1.34 1.06 2.90; In -1.50 -2.18 2.27; In -1.88 2.82 -0.89"}, "highest_top": {"distance_from_the_lowest_site_Å": 2.6, "film's_bonds_changed_since_then": {"broken": {"In–O": 10}, "made": {"In–O": 8}}, "neighbours_Å": "O 2.43, O 2.44, O 2.48, O 2.50, O 2.53, O 2.53, O 2.68, In 2.73, In 2.83, In 2.90", "guest's_Bader_charge_e": 0.75, "cell's_moment_μB": 0, "film's_strain_energy_eV": 3.71, "atoms_within_3.6_Å_of_the_guest_xyz": "O -1.75 -0.79 -1.48; O 0.97 2.06 -0.88; O 1.66 -0.92 -1.59; O -2.01 1.29 0.74; O 0.73 1.08 2.17; O -1.13 -1.57 1.64; O 1.65 -1.69 1.27; In 2.71 -0.26 0.08; In -0.91 2.65 -0.46; In -2.78 -0.64 0.54; In 0.05 -3.05 0.69; In 0.42 -0.86 2.99; In -0.16 -1.50 -2.77; O 0.29 -3.15 -1.37; In -1.17 1.97 2.70"}, "hops": [{"top_eV": 3.55, "neighbours_at_the_top_Å": "O 2.43, O 2.44, O 2.48, O 2.50, O 2.53, O 2.53, O 2.68, In 2.73, In 2.83, In 2.90", "next_site_eV": 0.12, "neighbours_there_Å": "O 2.43, O 2.45, O 2.52, O 2.66, O 2.91, O 2.95, O 2.99, O 3.26", "guest_moves_Å": 4.1, "film's_largest_move_Å": 3.2, "lesser_sites_passed": 2}, {"top_eV": 2.99, "top_is": "the highest point of a pull or a band, as no saddle converged", "neighbours_at_the_top_Å": "O 2.38, O 2.41, O 2.44, O 2.46, O 2.69, In 2.78, In 2.89, O 3.06, O 3.07", "next_site_eV": 1.97, "neighbours_there_Å": "O 2.41, O 2.47, O 2.50, O 2.52, O 2.62, O 2.68, In 2.81, In 2.94, O 3.04", "guest_moves_Å": 3.8, "film's_largest_move_Å": 1.6, "lesser_sites_passed": 1}, {"top_eV": 3.3, "neighbours_at_the_top_Å": "O 2.42, O 2.55, O 2.60, In 2.74, O 2.76, In 2.85, O 2.99, In 3.10, O 3.25", "next_site_eV": 0.55, "neighbours_there_Å": "O 2.30, O 2.42, O 2.49, O 2.59, O 2.62, O 2.82, In 2.88, O 3.08", "guest_moves_Å": 3.6, "film's_largest_move_Å": 1.7, "lesser_sites_passed": 2}, {"top_eV": 3.12, "neighbours_at_the_top_Å": "O 2.31, O 2.50, O 2.65, In 2.88, In 2.92, O 3.09, O 3.10, O 3.14", "next_site_eV": 0.75, "neighbours_there_Å": "O 2.45, O 2.47, O 2.53, O 2.56, O 2.62, O 2.67, O 2.90, In 2.99, O 3.14", "guest_moves_Å": 4.3, "film's_largest_move_Å": 1.4, "lesser_sites_passed": 1}, {"top_eV": 2.97, "top_is": "the highest point of a pull or a band, as no saddle converged", "neighbours_at_the_top_Å": "O 2.28, O 2.33, O 2.39, O 2.41, O 2.82, In 2.83, O 2.85, In 2.98, O 3.00", "next_site_eV": 0.7, "neighbours_there_Å": "O 2.42, O 2.47, O 2.51, O 2.54, O 2.69, O 2.76, O 3.14", "guest_moves_Å": 1.2, "film's_largest_move_Å": 1.4, "lesser_sites_passed": 3}, {"top_eV": 1.49, "neighbours_at_the_top_Å": "O 2.34, O 2.39, O 2.54, O 2.58, O 2.71, In 2.80, O 2.89, O 3.21, O 3.23", "next_site_eV": 1.02, "neighbours_there_Å": "O 2.39, O 2.40, O 2.55, O 2.64, O 2.75, O 2.79, O 3.14", "guest_moves_Å": 2.9, "film's_largest_move_Å": 2.1, "lesser_sites_passed": 1}], "film's_bonds_changed_at_the_end": {"broken": {"In–O": 16}, "made": {"In–O": 16}}, "lasting_change_in_the_film_eV": -0.73}}}, "run_times": ["further relaxations at one charge, in r²SCAN at the searches' cutoff, in our DFT code, 2 runs (106 atoms): 1,137 to 1,327 s each on 8 vCPUs (AMD EPYC).", "a stretch of the search for hops, in r²SCAN at the searches' cutoff, in our DFT code, 8 runs (106 atoms): 832 to 8,538 s each on 16 vCPUs (AMD EPYC, Intel Xeon).", "searches for saddles and their ends with a learned potential, and not DFT, 4 runs (106 atoms): 481 to 729 s each on one shared H100.", "saddles from proposed paths, in r²SCAN at the searches' cutoff, in our DFT code, 2 runs (106 atoms): 4,321 to 6,093 s each on 8 vCPUs (AMD EPYC 9755, Intel Xeon).", "single points in r²SCAN, with the search for lower states, in our DFT code, 8 runs (105 to 106 atoms): 126 to 563 s each on 8 vCPUs (AMD EPYC, Intel Xeon).", "single points in r²SCAN, then r²SCAN+rVV10, then PBEsol, with the search for lower states, in our DFT code, 5 runs (106 atoms): 118 to 402 s each on 8 vCPUs (AMD EPYC, Intel Xeon).", "single points in HSE06, then DD-PBE0, with the search for lower states, in our DFT code, 3 runs (106 atoms): 465 to 1,201 s each on 16 vCPUs (AMD EPYC, Intel Xeon).", "relaxations of the film with the guest taken out, in r²SCAN at the searches' cutoff, in our DFT code, 2 runs (105 atoms): 197 to 268 s each on 4 vCPUs (AMD EPYC, Intel Xeon).", "bands that could complete a lower chain, in r²SCAN at the searches' cutoff, in our DFT code (106 atoms): 64 s on one H100.", "single points in HSE06, then DD-PBE0, with the search for lower states, in our DFT code, 2 runs (106 atoms): 29 to 39 s each on one H100."]}